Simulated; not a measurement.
{"formula": "InF3", "space_group": "R-3c", "property": "point defect", "of": {"defect": "interstitial In"}, "method": {"name": "DD-RSH-CAM supercell at one k-point, with the atoms held where r²SCAN left them after a search in PBEsol, and corrected for its size", "program": "VASP 6.6.1, with our DFT code for the band gap and the permittivities, and pydefect 0.10.1 for the correction"}, "notes": ["Charges from +3 to +1 were calculated, in a supercell of 64 atoms whose images lie 10.6 Å apart. There, at one mean-value k-point, away from Γ, VASP relaxed eight defect structures with PBEsol, and then, with r²SCAN, the best at each charge that the defect held. A relaxation stops, often at its first step in the second functional, once it is predicted to gain under 4 meV more in the first or 8 meV in the second, and that gain is counted. One that runs out of steps may have up to 50 meV left. The size correction (after Kumagai and Oba) uses a static permittivity of 5.8 to 6.5 by axis.", "Each charge's spin was chosen at a k-point that splits degenerate levels, and in PBEsol unless another came close there, so a higher one may be the true one. Only the nearest neighbours are listed, so longer bonds may be left out.", "The remaining notes are on the crystal's structure and ground state.", "The gap of a halide in r²SCAN is typically 25 to 35% too narrow, by our tests."], "caution": "Some of these results are doubtful; see the notes after them.", "structure": {"cell": {"a": 5.294, "c": 14.604}, "sites": [["In", "6b", 0, 0, 0], ["F", "18e", 0.3667, 0, 0.25]], "relaxed_in": "r²SCAN", "starting_structure": "a measured one from the Crystallography Open Database"}, "values": {"host_band_gap_eV": 10.41, "stable_charges": [3, 2, 1, 0], "further_charges_may_be_stable": true, "transition_levels": [{"charges": "+3/+2", "above_valence_band_eV": 6.93, "below_conduction_band_eV": 3.47}, {"charges": "+2/+1", "above_valence_band_eV": 7.08, "below_conduction_band_eV": 3.33}, {"charges": "+1/0", "above_valence_band_eV": null, "below_conduction_band_eV": null}]}, "ground_state": {"method": "r²SCAN", "program": "our DFT code", "energy_above_hull_meV_per_atom": 0, "magnetic_order": "none"}, "notes_on_the_results": {"notes": ["VASP then ran DD-RSH-CAM on three of the defect's structures and on the perfect cell, with the atoms held. Those are the states that were stable in r²SCAN or might become so, and the hybrid hasn't tested any other charge. The valence-band top is the perfect cell's highest level, moved by r²SCAN's step from its k-point to the true top, and the gap of 10.4 eV is DD-RSH-CAM's by our DFT code. DD-RSH-CAM's share of exact exchange falls from 100% at short range to 45% at long range, which is the inverse of the crystal's electronic permittivity, and is half way between at 0.3 Å.", "As the Fermi level rises through the gap, the defect's charge goes from +3 to +2, then +1, then 0. (+3/+2) lies 6.93 eV above the valence-band top and 3.47 eV below the conduction-band bottom. (+2/+1) lies 7.08 eV above the valence-band top and 3.33 eV below the conduction-band bottom. (+1/0) isn't settled: at a charge of 0, its electron might trap itself in so polar a crystal, and no distortion that would trap it was calculated. It isn't known whether the defect can turn negative.", "Counting from the valence-band top, the study from r²SCAN's energies, in HSE06's gap of 6.5 eV, has (+3/+2) at 4.15 eV; (+2/+1) at 4.44 eV; (+1/0) not settled. That puts (+3/+2) 2.31 eV and (+2/+1) 2.01 eV below HSE06's conduction-band bottom.", "At a charge of +3, it has 9 F at 2.14 to 2.37 Å. At a charge of +2, with one unpaired electron and 67% of the atoms' spin on one In, it has 9 F at 2.22 to 2.60 Å. At a charge of +1, it has 9 F at 2.38 to 2.83 Å.", "At a charge of +3, DD-RSH-CAM leaves a force of 1.0 eV/Å, net of any in the perfect cell, on an atom, so that state might gain up to some tenths of an eV by relaxing.", "The charge +2 is stable by only 0.08 eV, which is within this method's error, so it may not be stable at all. In our tests on seven alkali halides, DD-RSH-CAM's gap was within 0.45 eV of the measured one in five, and 0.8 and 1.3 eV too wide in the two fluorides. So this gap may be too wide, and levels may lie nearer one edge or both than is given."], "on_the_method": {"known_error": "This sort of defect wasn't checked systematically, but donors' levels deeper than 0.1 eV were 0.4 eV from measured ones on average, and anion vacancies' 0.2 eV."}}, "run_times": {"this_property": ["Our DFT code, r²SCAN DFPT permittivity and Born charges with their ground state (8 atoms, 108 k-points, further k-points of its own for the field's response): 12 s on 4 vCPUs (AMD EPYC).", "Our DFT code, RPA@r²SCAN dielectric matrix at one q-point with its ground state (8 atoms, 4 k-points, 1,061 empty bands, 150 eV screening cutoff): 10 s on 16 vCPUs (AMD EPYC).", "Our DFT code, DD-RSH-CAM single point (8 atoms, 50 k-points): 16 s on 16 vCPUs (AMD EPYC).", "Our DFT code, DD-RSH-CAM's screened stand-in single point with band energies (8 atoms, 50 k-points, bands at 2 k-points): 17 s on 16 vCPUs (AMD EPYC).", "Our DFT code, r²SCAN single point (8 atoms, 108 k-points): 9 s on 4 vCPUs (Intel Xeon Platinum 8375C).", "Our DFT code, HSE06 single point with band energies (8 atoms, 50 k-points, bands at 2 k-points): 12 s on 16 vCPUs (AMD EPYC).", "Our DFT code, r²SCAN single point with band energies (8 atoms, 196 k-points, bands at 4 k-points): 7 s on 4 vCPUs (AMD EPYC).", "Our DFT code, r²SCAN DFPT Γ-point phonons, permittivity and Born charges with their ground state (8 atoms, 108 k-points, further k-points of its own for the field's response): 16 s on 16 vCPUs (AMD EPYC).", "pydefect, finite-size charge corrections, 14 runs: 2 to 3 s each on 4 vCPUs, summing to 40 s.", "Its runs, timed or not, include those on the perfect crystal, and the semilocal search for the defect's structures."]}}